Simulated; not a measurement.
{"material": "amorphous La₀.₈Sc₀.₂O₁.₅ on GaN", "family": "amorphous insulators on GaN and silicon carbide", "design": {"channel": "GaN", "host": "La", "guest": "Sc", "share": 0.2, "nitrogen": 0}, "what": "one periodic stack of amorphous La₀.₈Sc₀.₂O₁.₅ and GaN(0001), with two interfaces", "formula": "Ga120La32Sc8H18N120O69", "method": "Quenched from the melt with the learned potential PET-MAD, and partly relaxed in r²SCAN with the channel's inner planes held. The barriers use this stack's line-up, HSE06 edges for the channel, and dielectric-dependent PBE0 edges for the vibrating glass. The channel is two mirrored halves, whose backs are capped with hydrogen and face each other across a gap.", "check_against_measurements": {"summary": "Barriers for holes were compared with 18 photoemission values from three groups, mostly of simple oxides on GaN. A change of insulator within one group's values was 0.63 eV off, against 1.03 eV for predicting no change, but among the metal oxides alone it was hardly better than predicting no change. Barriers for electrons failed the same check (1.6 eV off, no better than no change), and oxynitrides, the interface's own dipole and the other properties are unchecked.", "properties": {"barrier for holes": {"bar": "missed, with an error in a change of 0.63 eV, where 0.5 was allowed and predicting no change gives 1.03", "least_change_taken_as_resolved": "0.65 eV"}}, "failed": {"barrier for electrons": "an error in a change of 1.63 eV, against a bar of 0.50 and 1.60 for predicting no change"}}, "known_limit": "Against 12 measured cases on GaN and SiC, ten of this method's conduction edges were within about 0.8 eV, as often high as low. MgO's was about 3 eV too low, and that of an oxide of Al and Ti 1.5 eV too high. So a change in the barrier for electrons between insulators was no better than predicting none.", "caveats": ["By our own rule, a cell is partly crystallised if its cations' strongest Bragg peak is over half a perfect crystal's. Glassy ones have 0.15 to 0.4 of it, and some lie between.", "The hybrid's gaps of these glasses can miss those of real films by about 2 eV either way. Silica's is 9.9 eV against a measured 8.9 (Afanas'ev and Stesmans, 2000), and MgO's barriers on GaN are 2.3 eV for holes and 0.1 for electrons, against a measured 1.2 and 2.8 (Supardan and colleagues, 2019)."], "against_photoemission": "This very pair wasn't compared. In the check's La₂O₃ on GaN, the barrier for holes is 0.97 eV below one group's measured value. This design may miss by another amount.", "quench_ps": 13.8, "partly_crystallised": false, "strongest_bragg_peak_of_the_cations": 0.374, "barriers_ev": {"electrons": 2.144, "holes": 0.027}, "r2scan_gap_at_one_k_point_ev": 1.928, "largest_force_left_ev_angstrom": 0.107, "structure_from_learned_potential": {"lattice_angstrom": [[9.567, 5.524, 0.0], [-9.567, 5.524, 0.0], [0.0, 0.0, 48.034]], "sites_fractional": [["Ga", 0.9922, 0.4964, 0.5851], ["Ga", 0.1634, 0.8262, 0.5859], ["Ga", 0.9966, 0.9958, 0.5882], ["Ga", 0.1591, 0.334, 0.5855], ["Ga", 0.3322, 0.6702, 0.5834], ["Ga", 0.328, 0.1636, 0.5768], ["Ga", 0.503, 0.5029, 0.5728], ["Ga", 0.6622, 0.8309, 0.5863], ["Ga", 0.5033, 0.0009, 0.5851], ["Ga", 0.6643, 0.3274, 0.5832], ["Ga", 0.8362, 0.6682, 0.5834], ["Ga", 0.8311, 0.1671, 0.5849], ["N", 0.1618, 0.6617, 0.5707], ["N", 0.3326, 0.9981, 0.5717], ["N", 0.1616, 0.1662, 0.5721], ["N", 0.3317, 0.4985, 0.5706], ["N", 0.4998, 0.834, 0.5706], ["N", 0.4972, 0.3308, 0.5699], ["N", 0.6697, 0.67, 0.5696], ["N", 0.832, 0.9974, 0.5727], ["N", 0.6653, 0.1648, 0.5697], ["N", 0.8274, 0.4973, 0.5702], ["N", 0.0029, 0.8362, 0.5714], ["N", 0.9971, 0.3335, 0.5706], ["Ga", 0.1651, 0.6657, 0.5303], ["Ga", 0.3333, 0.9967, 0.5298], ["Ga", 0.1629, 0.1661, 0.53], ["Ga", 0.3294, 0.4998, 0.529], ["Ga", 0.5008, 0.8337, 0.5303], ["Ga", 0.5014, 0.3317, 0.5277], ["Ga", 0.6711, 0.6714, 0.5286], ["Ga", 0.8334, 0.9999, 0.5314], ["Ga", 0.667, 0.1657, 0.5298], ["Ga", 0.8336, 0.5, 0.5299], ["Ga", 0.0015, 0.8349, 0.5307], ["Ga", 0.9986, 0.3335, 0.5303], ["N", 0.0, 0.5, 0.5167], ["N", 0.1667, 0.8333, 0.5167], ["N", 0.0, 0.0, 0.5167], ["N", 0.1667, 0.3333, 0.5167], ["N", 0.3333, 0.6667, 0.5167], ["N", 0.3333, 0.1667, 0.5167], ["N", 0.5, 0.5, 0.5167], ["N", 0.6667, 0.8333, 0.5167], ["N", 0.5, 0.0, 0.5167], ["N", 0.6667, 0.3333, 0.5167], ["N", 0.8333, 0.6667, 0.5167], ["N", 0.8333, 0.1667, 0.5167], ["Ga", 0.0, 0.5, 0.476], ["Ga", 0.1667, 0.8333, 0.476], ["Ga", 0.0, 0.0, 0.476], ["Ga", 0.1667, 0.3333, 0.476], ["Ga", 0.3333, 0.6667, 0.476], ["Ga", 0.3333, 0.1667, 0.476], ["Ga", 0.5, 0.5, 0.476], ["Ga", 0.6667, 0.8333, 0.476], ["Ga", 0.5, 0.0, 0.476], ["Ga", 0.6667, 0.3333, 0.476], ["Ga", 0.8333, 0.6667, 0.476], ["Ga", 0.8333, 0.1667, 0.476], ["N", 0.1667, 0.6667, 0.4626], ["N", 0.3333, 1.0, 0.4626], ["N", 0.1667, 0.1667, 0.4626], ["N", 0.3333, 0.5, 0.4626], ["N", 0.5, 0.8333, 0.4626], ["N", 0.5, 0.3333, 0.4626], ["N", 0.6667, 0.6667, 0.4626], ["N", 0.8333, 1.0, 0.4626], ["N", 0.6667, 0.1667, 0.4626], ["N", 0.8333, 0.5, 0.4626], ["N", 0.0, 0.8333, 0.4626], ["N", 1.0, 0.3333, 0.4626], ["Ga", 0.1667, 0.6667, 0.4219], ["Ga", 0.3333, 1.0, 0.4219], ["Ga", 0.1667, 0.1667, 0.4219], ["Ga", 0.3333, 0.5, 0.4219], ["Ga", 0.5, 0.8333, 0.4219], ["Ga", 0.5, 0.3333, 0.4219], ["Ga", 0.6667, 0.6667, 0.4219], ["Ga", 0.8333, 1.0, 0.4219], ["Ga", 0.6667, 0.1667, 0.4219], ["Ga", 0.8333, 0.5, 0.4219], ["Ga", 0.0, 0.8333, 0.4219], ["Ga", 1.0, 0.3333, 0.4219], ["N", 0.0, 0.5, 0.4086], ["N", 0.1667, 0.8333, 0.4086], ["N", 0.0, 0.0, 0.4086], ["N", 0.1667, 0.3333, 0.4086], ["N", 0.3333, 0.6667, 0.4086], ["N", 0.3333, 0.1667, 0.4086], ["N", 0.5, 0.5, 0.4086], ["N", 0.6667, 0.8333, 0.4086], ["N", 0.5, 0.0, 0.4086], ["N", 0.6667, 0.3333, 0.4086], ["N", 0.8333, 0.6667, 0.4086], ["N", 0.8333, 0.1667, 0.4086], ["Ga", 0.0, 0.5, 0.3678], ["Ga", 0.1667, 0.8333, 0.3678], ["Ga", 0.0, 0.0, 0.3678], ["Ga", 0.1667, 0.3333, 0.3678], ["Ga", 0.3333, 0.6667, 0.3678], ["Ga", 0.3333, 0.1667, 0.3678], ["Ga", 0.5, 0.5, 0.3678], ["Ga", 0.6667, 0.8333, 0.3678], ["Ga", 0.5, 0.0, 0.3678], ["Ga", 0.6667, 0.3333, 0.3678], ["Ga", 0.8333, 0.6667, 0.3678], ["Ga", 0.8333, 0.1667, 0.3678], ["N", 0.1667, 0.6667, 0.3545], ["N", 0.3333, 1.0, 0.3545], ["N", 0.1667, 0.1667, 0.3545], ["N", 0.3333, 0.5, 0.3545], ["N", 0.5, 0.8333, 0.3545], ["N", 0.5, 0.3333, 0.3545], ["N", 0.6667, 0.6667, 0.3545], ["N", 0.8333, 1.0, 0.3545], ["N", 0.6667, 0.1667, 0.3545], ["N", 0.8333, 0.5, 0.3545], ["N", 0.0, 0.8333, 0.3545], ["N", 1.0, 0.3333, 0.3545], ["H", 0.3333, 1.0, 0.3333], ["H", 0.1667, 0.1667, 0.3333], ["H", 0.3333, 0.5, 0.3333], ["H", 0.5, 0.8333, 0.3333], ["H", 0.6667, 0.6667, 0.3333], ["H", 0.6667, 0.1667, 0.3333], ["H", 0.8333, 0.5, 0.3333], ["H", 0.0, 0.8333, 0.3333], ["H", 1.0, 0.3333, 0.3333], ["Ga", 0.9904, 0.4876, 0.0011], ["Ga", 0.1674, 0.8313, 0.0068], ["Ga", 0.0037, 0.0003, 0.9988], ["Ga", 0.1715, 0.3308, 0.0032], ["Ga", 0.3342, 0.668, 0.0001], ["Ga", 0.3356, 0.167, 0.9976], ["Ga", 0.5026, 0.5059, 0.9944], ["Ga", 0.6735, 0.8336, 0.9982], ["Ga", 0.5072, 0.9962, 0.9992], ["Ga", 0.6619, 0.3345, 0.9991], ["Ga", 0.8369, 0.6612, 0.9996], ["Ga", 0.836, 0.1688, 0.0113], ["N", 0.1608, 0.6599, 0.0133], ["N", 0.3387, 0.9989, 0.0121], ["N", 0.169, 0.1612, 0.0139], ["N", 0.3372, 0.5029, 0.0129], ["N", 0.505, 0.8307, 0.0132], ["N", 0.4959, 0.3361, 0.012], ["N", 0.6715, 0.6668, 0.0118], ["N", 0.8372, 1.0, 0.0136], ["N", 0.6664, 0.1683, 0.014], ["N", 0.83, 0.4946, 0.0145], ["N", 0.0007, 0.8335, 0.0134], ["N", 0.0059, 0.3327, 0.0164], ["Ga", 0.1663, 0.6643, 0.0548], ["Ga", 0.3357, 0.0023, 0.0542], ["Ga", 0.1673, 0.1653, 0.0541], ["Ga", 0.3361, 0.5013, 0.0536], ["Ga", 0.5012, 0.8329, 0.0537], ["Ga", 0.499, 0.335, 0.0528], ["Ga", 0.666, 0.6653, 0.0528], ["Ga", 0.8334, 0.9963, 0.0551], ["Ga", 0.6636, 0.1675, 0.0552], ["Ga", 0.8323, 0.4992, 0.0544], ["Ga", 0.9982, 0.8329, 0.0547], ["Ga", 0.0034, 0.336, 0.0565], ["N", 0.0, 0.5, 0.0674], ["N", 0.1667, 0.8333, 0.0674], ["N", 0.0, 0.0, 0.0674], ["N", 0.1667, 0.3333, 0.0674], ["N", 0.3333, 0.6667, 0.0674], ["N", 0.3333, 0.1667, 0.0674], ["N", 0.5, 0.5, 0.0674], ["N", 0.6667, 0.8333, 0.0674], ["N", 0.5, 0.0, 0.0674], ["N", 0.6667, 0.3333, 0.0674], ["N", 0.8333, 0.6667, 0.0674], ["N", 0.8333, 0.1667, 0.0674], ["Ga", 0.0, 0.5, 0.1081], ["Ga", 0.1667, 0.8333, 0.1081], ["Ga", 0.0, 0.0, 0.1081], ["Ga", 0.1667, 0.3333, 0.1081], ["Ga", 0.3333, 0.6667, 0.1081], ["Ga", 0.3333, 0.1667, 0.1081], ["Ga", 0.5, 0.5, 0.1081], ["Ga", 0.6667, 0.8333, 0.1081], ["Ga", 0.5, 0.0, 0.1081], ["Ga", 0.6667, 0.3333, 0.1081], ["Ga", 0.8333, 0.6667, 0.1081], ["Ga", 0.8333, 0.1667, 0.1081], ["N", 0.1667, 0.6667, 0.1215], ["N", 0.3333, 1.0, 0.1215], ["N", 0.1667, 0.1667, 0.1215], ["N", 0.3333, 0.5, 0.1215], ["N", 0.5, 0.8333, 0.1215], ["N", 0.5, 0.3333, 0.1215], ["N", 0.6667, 0.6667, 0.1215], ["N", 0.8333, 1.0, 0.1215], ["N", 0.6667, 0.1667, 0.1215], ["N", 0.8333, 0.5, 0.1215], ["N", 0.0, 0.8333, 0.1215], ["N", 1.0, 0.3333, 0.1215], ["Ga", 0.1667, 0.6667, 0.1622], ["Ga", 0.3333, 1.0, 0.1622], ["Ga", 0.1667, 0.1667, 0.1622], ["Ga", 0.3333, 0.5, 0.1622], ["Ga", 0.5, 0.8333, 0.1622], ["Ga", 0.5, 0.3333, 0.1622], ["Ga", 0.6667, 0.6667, 0.1622], ["Ga", 0.8333, 1.0, 0.1622], ["Ga", 0.6667, 0.1667, 0.1622], ["Ga", 0.8333, 0.5, 0.1622], ["Ga", 0.0, 0.8333, 0.1622], ["Ga", 1.0, 0.3333, 0.1622], ["N", 0.0, 0.5, 0.1755], ["N", 0.1667, 0.8333, 0.1755], ["N", 0.0, 0.0, 0.1755], ["N", 0.1667, 0.3333, 0.1755], ["N", 0.3333, 0.6667, 0.1755], ["N", 0.3333, 0.1667, 0.1755], ["N", 0.5, 0.5, 0.1755], ["N", 0.6667, 0.8333, 0.1755], ["N", 0.5, 0.0, 0.1755], ["N", 0.6667, 0.3333, 0.1755], ["N", 0.8333, 0.6667, 0.1755], ["N", 0.8333, 0.1667, 0.1755], ["Ga", 0.0, 0.5, 0.2163], ["Ga", 0.1667, 0.8333, 0.2163], ["Ga", 0.0, 0.0, 0.2163], ["Ga", 0.1667, 0.3333, 0.2163], ["Ga", 0.3333, 0.6667, 0.2163], ["Ga", 0.3333, 0.1667, 0.2163], ["Ga", 0.5, 0.5, 0.2163], ["Ga", 0.6667, 0.8333, 0.2163], ["Ga", 0.5, 0.0, 0.2163], ["Ga", 0.6667, 0.3333, 0.2163], ["Ga", 0.8333, 0.6667, 0.2163], ["Ga", 0.8333, 0.1667, 0.2163], ["N", 0.1667, 0.6667, 0.2296], ["N", 0.3333, 1.0, 0.2296], ["N", 0.1667, 0.1667, 0.2296], ["N", 0.3333, 0.5, 0.2296], ["N", 0.5, 0.8333, 0.2296], ["N", 0.5, 0.3333, 0.2296], ["N", 0.6667, 0.6667, 0.2296], ["N", 0.8333, 1.0, 0.2296], ["N", 0.6667, 0.1667, 0.2296], ["N", 0.8333, 0.5, 0.2296], ["N", 0.0, 0.8333, 0.2296], ["N", 1.0, 0.3333, 0.2296], ["H", 0.3333, 1.0, 0.2508], ["H", 0.1667, 0.1667, 0.2508], ["H", 0.3333, 0.5, 0.2508], ["H", 0.5, 0.8333, 0.2508], ["H", 0.6667, 0.6667, 0.2508], ["H", 0.6667, 0.1667, 0.2508], ["H", 0.8333, 0.5, 0.2508], ["H", 0.0, 0.8333, 0.2508], ["H", 1.0, 0.3333, 0.2508], ["O", 0.5467, 0.002, 0.9623], ["Sc", 0.7811, 0.485, 0.6398], ["O", 0.8752, 0.6511, 0.9629], ["O", 0.6455, 0.003, 0.9098], ["O", 0.8727, 0.21, 0.7406], ["O", 0.5867, 0.9789, 0.7875], ["O", 0.3165, 0.6868, 0.9627], ["La", 0.1193, 0.7133, 0.8843], ["La", 0.2587, 0.0831, 0.8765], ["O", 0.8973, 0.4823, 0.7722], ["La", 0.107, 0.3213, 0.8751], ["Sc", 0.4164, 0.8598, 0.765], ["La", 0.6547, 0.7991, 0.7959], ["O", 0.005, 0.9979, 0.9604], ["O", 0.0092, 0.8562, 0.8876], ["O", 0.0159, 0.5448, 0.9146], ["O", 0.522, 0.9748, 0.7314], ["O", 0.2847, 0.8131, 0.6784], ["O", 0.2864, 0.0862, 0.7086], ["O", 0.144, 0.54, 0.7352], ["O", 0.2664, 0.2442, 0.9061], ["La", 0.9149, 0.4101, 0.7146], ["O", 0.2584, 0.3663, 0.7381], ["La", 0.7568, 0.9986, 0.8684], ["O", 0.322, 0.1533, 0.9594], ["O", 0.1505, 0.1759, 0.8494], ["O", 0.0404, 0.3226, 0.8028], ["Sc", 0.1592, 0.1707, 0.942], ["La", 0.5042, 0.8451, 0.6553], ["O", 0.8841, 0.2461, 0.8622], ["La", 0.1585, 0.6122, 0.6508], ["O", 0.1697, 0.5536, 0.8555], ["Sc", 0.3686, 0.9598, 0.7076], ["O", 0.3542, 0.5672, 0.9047], ["O", 0.0044, 0.1995, 0.917], ["O", 0.3436, 0.5717, 0.6705], ["O", 0.784, 0.8097, 0.7504], ["La", 0.8591, 0.7943, 0.9298], ["Sc", 0.0951, 0.6579, 0.7555], ["La", 0.7274, 0.9668, 0.7194], ["La", 0.8019, 0.7146, 0.8564], ["O", 0.5257, 0.0112, 0.6226], ["O", 0.8327, 0.1864, 0.6224], ["O", 0.6151, 0.7723, 0.691], ["O", 0.1645, 0.3543, 0.6232], ["O", 0.7153, 0.6173, 0.804], ["O", 0.5825, 0.8471, 0.8422], ["Sc", 0.0565, 0.2256, 0.7267], ["La", 0.209, 0.9894, 0.6532], ["O", 0.6302, 0.5244, 0.6592], ["O", 0.6978, 0.7825, 0.8966], ["La", 0.8127, 0.1397, 0.9429], ["O", 0.6465, 0.3333, 0.9616], ["O", 0.9414, 0.6527, 0.7293], ["O", 0.7345, 0.0505, 0.6709], ["La", 0.4182, 0.6394, 0.8559], ["Sc", 0.8269, 0.4679, 0.9403], ["La", 0.72, 0.2266, 0.7834], ["La", 0.5061, 0.4561, 0.9109], ["O", 0.6426, 0.3142, 0.6212], ["O", 0.9652, 0.0554, 0.7021], ["O", 0.0119, 0.8428, 0.6771], ["O", 0.5562, 0.5236, 0.8617], ["La", 0.2609, 0.4884, 0.7805], ["O", 0.8593, 0.924, 0.8282], ["O", 0.4562, 0.706, 0.7581], ["La", 0.5303, 0.4058, 0.8177], ["O", 0.1609, 0.3161, 0.9654], ["O", 0.7499, 0.5436, 0.9093], ["O", 0.2452, 0.8635, 0.7458], ["O", 0.0091, 0.0007, 0.6267], ["O", 0.6423, 0.7931, 0.6237], ["La", 0.1657, 0.4932, 0.9388], ["O", 0.835, 0.6684, 0.621], ["O", 0.3396, 0.6631, 0.6211], ["O", 0.921, 0.5952, 0.8543], ["La", 0.0318, 0.902, 0.7241], ["O", 0.5768, 0.3138, 0.773], ["La", 0.7497, 0.3571, 0.8746], ["O", 0.5061, 0.2447, 0.8865], ["La", 0.7366, 0.5692, 0.7553], ["O", 0.9641, 0.4997, 0.623], ["O", 0.3104, 0.9315, 0.901], ["O", 0.4993, 0.0926, 0.6757], ["La", 0.5181, 0.7869, 0.9326], ["O", 0.7131, 0.3253, 0.8252], ["La", 0.0569, 0.1252, 0.8044], ["La", 0.9925, 0.4975, 0.8188], ["O", 0.9518, 0.4155, 0.9655], ["O", 0.3059, 0.2839, 0.7952], ["La", 0.4041, 0.4778, 0.6366], ["O", 0.7675, 0.3636, 0.6736], ["O", 0.4455, 0.577, 0.8116], ["O", 0.7541, 0.2785, 0.9192], ["O", 0.1972, 0.6629, 0.7913], ["La", 0.417, 0.5801, 0.7147], ["La", 0.5152, 0.3083, 0.684], ["La", 0.7973, 0.7854, 0.6566], ["O", 0.0916, 0.0958, 0.7556], ["La", 0.3522, 0.2284, 0.7511], ["O", 0.1821, 0.8181, 0.6233], ["La", 0.4925, 0.1215, 0.9296], ["La", 0.9864, 0.1798, 0.6544], ["O", 0.5323, 0.4449, 0.7249], ["Sc", 0.6732, 0.1685, 0.6478], ["O", 0.5058, 0.5435, 0.957], ["O", 0.3353, 0.2576, 0.6541], ["O", 0.7107, 0.8631, 0.9604], ["O", 0.0436, 0.3384, 0.6914]]}, "structure_after_r2scan": {"lattice_angstrom": [[9.567, 5.524, 0.0], [-9.567, 5.524, 0.0], [0.0, 0.0, 48.034]], "sites_fractional": [["Ga", 0.9911, 0.4975, 0.5855], ["Ga", 0.162, 0.8276, 0.5855], ["Ga", 0.9957, 0.9974, 0.5879], ["Ga", 0.1589, 0.3359, 0.5861], ["Ga", 0.3322, 0.672, 0.5844], ["Ga", 0.3286, 0.1655, 0.5781], ["Ga", 0.5027, 0.5039, 0.5731], ["Ga", 0.6609, 0.8326, 0.5867], ["Ga", 0.5034, 0.0011, 0.5856], ["Ga", 0.6647, 0.328, 0.5827], ["Ga", 0.8358, 0.669, 0.5829], ["Ga", 0.8316, 0.1681, 0.5855], ["N", 0.1618, 0.6623, 0.5708], ["N", 0.3333, 0.0002, 0.5716], ["N", 0.1623, 0.1685, 0.572], ["N", 0.3317, 0.5002, 0.5708], ["N", 0.4989, 0.8344, 0.5705], ["N", 0.4972, 0.3319, 0.5696], ["N", 0.6687, 0.6714, 0.5696], ["N", 0.8308, 0.9983, 0.5725], ["N", 0.6657, 0.1649, 0.5697], ["N", 0.8272, 0.4981, 0.5697], ["N", 0.0016, 0.8374, 0.5708], ["N", 0.9971, 0.3348, 0.5707], ["Ga", 0.1651, 0.6656, 0.5307], ["Ga", 0.3337, 0.9975, 0.5303], ["Ga", 0.1631, 0.1664, 0.5305], ["Ga", 0.3291, 0.5001, 0.5296], ["Ga", 0.5006, 0.8338, 0.5306], ["Ga", 0.501, 0.3316, 0.5281], ["Ga", 0.6709, 0.6717, 0.529], ["Ga", 0.833, 0.0, 0.5317], ["Ga", 0.6671, 0.1654, 0.5301], ["Ga", 0.8338, 0.5001, 0.53], ["Ga", 0.0013, 0.8351, 0.5307], ["Ga", 0.9985, 0.3337, 0.5307], ["N", 0.0, 0.5, 0.5167], ["N", 0.1667, 0.8333, 0.5167], ["N", 0.0, 0.0, 0.5167], ["N", 0.1667, 0.3333, 0.5167], ["N", 0.3333, 0.6667, 0.5167], ["N", 0.3333, 0.1667, 0.5167], ["N", 0.5, 0.5, 0.5167], ["N", 0.6667, 0.8333, 0.5167], ["N", 0.5, 0.0, 0.5167], ["N", 0.6667, 0.3333, 0.5167], ["N", 0.8333, 0.6667, 0.5167], ["N", 0.8333, 0.1667, 0.5167], ["Ga", 0.0, 0.5, 0.476], ["Ga", 0.1667, 0.8333, 0.476], ["Ga", 0.0, 0.0, 0.476], ["Ga", 0.1667, 0.3333, 0.476], ["Ga", 0.3333, 0.6667, 0.476], ["Ga", 0.3333, 0.1667, 0.476], ["Ga", 0.5, 0.5, 0.476], ["Ga", 0.6667, 0.8333, 0.476], ["Ga", 0.5, 0.0, 0.476], ["Ga", 0.6667, 0.3333, 0.476], ["Ga", 0.8333, 0.6667, 0.476], ["Ga", 0.8333, 0.1667, 0.476], ["N", 0.1667, 0.6667, 0.4626], ["N", 0.3333, 1.0, 0.4626], ["N", 0.1667, 0.1667, 0.4626], ["N", 0.3333, 0.5, 0.4626], ["N", 0.5, 0.8333, 0.4626], ["N", 0.5, 0.3333, 0.4626], ["N", 0.6667, 0.6667, 0.4626], ["N", 0.8333, 1.0, 0.4626], ["N", 0.6667, 0.1667, 0.4626], ["N", 0.8333, 0.5, 0.4626], ["N", 0.0, 0.8333, 0.4626], ["N", 1.0, 0.3333, 0.4626], ["Ga", 0.1667, 0.6667, 0.4219], ["Ga", 0.3333, 1.0, 0.4219], ["Ga", 0.1667, 0.1667, 0.4219], ["Ga", 0.3333, 0.5, 0.4219], ["Ga", 0.5, 0.8333, 0.4219], ["Ga", 0.5, 0.3333, 0.4219], ["Ga", 0.6667, 0.6667, 0.4219], ["Ga", 0.8333, 1.0, 0.4219], ["Ga", 0.6667, 0.1667, 0.4219], ["Ga", 0.8333, 0.5, 0.4219], ["Ga", 0.0, 0.8333, 0.4219], ["Ga", 1.0, 0.3333, 0.4219], ["N", 0.0, 0.5, 0.4086], ["N", 0.1667, 0.8333, 0.4086], ["N", 0.0, 0.0, 0.4086], ["N", 0.1667, 0.3333, 0.4086], ["N", 0.3333, 0.6667, 0.4086], ["N", 0.3333, 0.1667, 0.4086], ["N", 0.5, 0.5, 0.4086], ["N", 0.6667, 0.8333, 0.4086], ["N", 0.5, 0.0, 0.4086], ["N", 0.6667, 0.3333, 0.4086], ["N", 0.8333, 0.6667, 0.4086], ["N", 0.8333, 0.1667, 0.4086], ["Ga", 0.0, 0.5, 0.3678], ["Ga", 0.1667, 0.8333, 0.3678], ["Ga", 0.0, 0.0, 0.3678], ["Ga", 0.1667, 0.3333, 0.3678], ["Ga", 0.3333, 0.6667, 0.3678], ["Ga", 0.3333, 0.1667, 0.3678], ["Ga", 0.5, 0.5, 0.3678], ["Ga", 0.6667, 0.8333, 0.3678], ["Ga", 0.5, 0.0, 0.3678], ["Ga", 0.6667, 0.3333, 0.3678], ["Ga", 0.8333, 0.6667, 0.3678], ["Ga", 0.8333, 0.1667, 0.3678], ["N", 0.1667, 0.6667, 0.3545], ["N", 0.3333, 1.0, 0.3545], ["N", 0.1667, 0.1667, 0.3545], ["N", 0.3333, 0.5, 0.3545], ["N", 0.5, 0.8333, 0.3545], ["N", 0.5, 0.3333, 0.3545], ["N", 0.6667, 0.6667, 0.3545], ["N", 0.8333, 1.0, 0.3545], ["N", 0.6667, 0.1667, 0.3545], ["N", 0.8333, 0.5, 0.3545], ["N", 0.0, 0.8333, 0.3545], ["N", 1.0, 0.3333, 0.3545], ["H", 0.3333, 1.0, 0.3333], ["H", 0.1667, 0.1667, 0.3333], ["H", 0.3333, 0.5, 0.3333], ["H", 0.5, 0.8333, 0.3333], ["H", 0.6667, 0.6667, 0.3333], ["H", 0.6667, 0.1667, 0.3333], ["H", 0.8333, 0.5, 0.3333], ["H", 0.0, 0.8333, 0.3333], ["H", 1.0, 0.3333, 0.3333], ["Ga", 0.9931, 0.4911, 0.0014], ["Ga", 0.1676, 0.8319, 0.0057], ["Ga", 0.0058, 0.0004, 0.9993], ["Ga", 0.1671, 0.3283, 0.0023], ["Ga", 0.3377, 0.6733, 0.0005], ["Ga", 0.3371, 0.1677, 0.9972], ["Ga", 0.501, 0.5058, 0.9945], ["Ga", 0.6761, 0.8349, 0.9979], ["Ga", 0.51, 0.9985, 0.9989], ["Ga", 0.6641, 0.3388, 0.9985], ["Ga", 0.8394, 0.6637, 0.999], ["Ga", 0.835, 0.17, 0.0108], ["N", 0.1632, 0.6626, 0.0137], ["N", 0.3396, 0.9992, 0.0119], ["N", 0.1712, 0.1634, 0.0139], ["N", 0.3334, 0.5021, 0.0123], ["N", 0.5089, 0.8338, 0.0135], ["N", 0.4968, 0.3371, 0.012], ["N", 0.672, 0.6668, 0.0116], ["N", 0.8391, 0.0023, 0.0137], ["N", 0.6671, 0.1717, 0.0142], ["N", 0.8319, 0.4974, 0.0145], ["N", 0.002, 0.8341, 0.014], ["N", 0.005, 0.3332, 0.0165], ["Ga", 0.1664, 0.665, 0.0546], ["Ga", 0.3356, 0.0021, 0.0537], ["Ga", 0.1678, 0.1659, 0.0539], ["Ga", 0.3351, 0.5007, 0.0531], ["Ga", 0.5018, 0.8335, 0.0537], ["Ga", 0.499, 0.335, 0.0525], ["Ga", 0.6664, 0.6653, 0.0524], ["Ga", 0.8337, 0.9968, 0.0548], ["Ga", 0.6636, 0.1681, 0.0549], ["Ga", 0.8322, 0.4996, 0.0541], ["Ga", 0.9985, 0.8327, 0.0545], ["Ga", 0.0032, 0.3358, 0.0563], ["N", 0.0, 0.5, 0.0674], ["N", 0.1667, 0.8333, 0.0674], ["N", 0.0, 0.0, 0.0674], ["N", 0.1667, 0.3333, 0.0674], ["N", 0.3333, 0.6667, 0.0674], ["N", 0.3333, 0.1667, 0.0674], ["N", 0.5, 0.5, 0.0674], ["N", 0.6667, 0.8333, 0.0674], ["N", 0.5, 0.0, 0.0674], ["N", 0.6667, 0.3333, 0.0674], ["N", 0.8333, 0.6667, 0.0674], ["N", 0.8333, 0.1667, 0.0674], ["Ga", 0.0, 0.5, 0.1081], ["Ga", 0.1667, 0.8333, 0.1081], ["Ga", 0.0, 0.0, 0.1081], ["Ga", 0.1667, 0.3333, 0.1081], ["Ga", 0.3333, 0.6667, 0.1081], ["Ga", 0.3333, 0.1667, 0.1081], ["Ga", 0.5, 0.5, 0.1081], ["Ga", 0.6667, 0.8333, 0.1081], ["Ga", 0.5, 0.0, 0.1081], ["Ga", 0.6667, 0.3333, 0.1081], ["Ga", 0.8333, 0.6667, 0.1081], ["Ga", 0.8333, 0.1667, 0.1081], ["N", 0.1667, 0.6667, 0.1215], ["N", 0.3333, 1.0, 0.1215], ["N", 0.1667, 0.1667, 0.1215], ["N", 0.3333, 0.5, 0.1215], ["N", 0.5, 0.8333, 0.1215], ["N", 0.5, 0.3333, 0.1215], ["N", 0.6667, 0.6667, 0.1215], ["N", 0.8333, 1.0, 0.1215], ["N", 0.6667, 0.1667, 0.1215], ["N", 0.8333, 0.5, 0.1215], ["N", 0.0, 0.8333, 0.1215], ["N", 1.0, 0.3333, 0.1215], ["Ga", 0.1667, 0.6667, 0.1622], ["Ga", 0.3333, 1.0, 0.1622], ["Ga", 0.1667, 0.1667, 0.1622], ["Ga", 0.3333, 0.5, 0.1622], ["Ga", 0.5, 0.8333, 0.1622], ["Ga", 0.5, 0.3333, 0.1622], ["Ga", 0.6667, 0.6667, 0.1622], ["Ga", 0.8333, 1.0, 0.1622], ["Ga", 0.6667, 0.1667, 0.1622], ["Ga", 0.8333, 0.5, 0.1622], ["Ga", 0.0, 0.8333, 0.1622], ["Ga", 1.0, 0.3333, 0.1622], ["N", 0.0, 0.5, 0.1755], ["N", 0.1667, 0.8333, 0.1755], ["N", 0.0, 0.0, 0.1755], ["N", 0.1667, 0.3333, 0.1755], ["N", 0.3333, 0.6667, 0.1755], ["N", 0.3333, 0.1667, 0.1755], ["N", 0.5, 0.5, 0.1755], ["N", 0.6667, 0.8333, 0.1755], ["N", 0.5, 0.0, 0.1755], ["N", 0.6667, 0.3333, 0.1755], ["N", 0.8333, 0.6667, 0.1755], ["N", 0.8333, 0.1667, 0.1755], ["Ga", 0.0, 0.5, 0.2163], ["Ga", 0.1667, 0.8333, 0.2163], ["Ga", 0.0, 0.0, 0.2163], ["Ga", 0.1667, 0.3333, 0.2163], ["Ga", 0.3333, 0.6667, 0.2163], ["Ga", 0.3333, 0.1667, 0.2163], ["Ga", 0.5, 0.5, 0.2163], ["Ga", 0.6667, 0.8333, 0.2163], ["Ga", 0.5, 0.0, 0.2163], ["Ga", 0.6667, 0.3333, 0.2163], ["Ga", 0.8333, 0.6667, 0.2163], ["Ga", 0.8333, 0.1667, 0.2163], ["N", 0.1667, 0.6667, 0.2296], ["N", 0.3333, 1.0, 0.2296], ["N", 0.1667, 0.1667, 0.2296], ["N", 0.3333, 0.5, 0.2296], ["N", 0.5, 0.8333, 0.2296], ["N", 0.5, 0.3333, 0.2296], ["N", 0.6667, 0.6667, 0.2296], ["N", 0.8333, 1.0, 0.2296], ["N", 0.6667, 0.1667, 0.2296], ["N", 0.8333, 0.5, 0.2296], ["N", 0.0, 0.8333, 0.2296], ["N", 1.0, 0.3333, 0.2296], ["H", 0.3333, 1.0, 0.2508], ["H", 0.1667, 0.1667, 0.2508], ["H", 0.3333, 0.5, 0.2508], ["H", 0.5, 0.8333, 0.2508], ["H", 0.6667, 0.6667, 0.2508], ["H", 0.6667, 0.1667, 0.2508], ["H", 0.8333, 0.5, 0.2508], ["H", 0.0, 0.8333, 0.2508], ["H", 1.0, 0.3333, 0.2508], ["O", 0.5639, 0.0136, 0.9629], ["Sc", 0.7712, 0.4832, 0.6392], ["O", 0.8894, 0.6619, 0.9629], ["O", 0.6528, 0.0162, 0.9098], ["O", 0.8555, 0.2266, 0.7404], ["O", 0.599, 0.9915, 0.7789], ["O", 0.3254, 0.7075, 0.9636], ["La", 0.137, 0.7241, 0.8858], ["La", 0.2632, 0.1003, 0.8786], ["O", 0.9126, 0.5155, 0.7764], ["La", 0.1245, 0.3468, 0.878], ["Sc", 0.4166, 0.8495, 0.762], ["La", 0.6673, 0.8166, 0.796], ["O", 0.0152, 0.9929, 0.9616], ["O", 0.0307, 0.8739, 0.8885], ["O", 0.0365, 0.5361, 0.9135], ["O", 0.4953, 0.9046, 0.7224], ["O", 0.2648, 0.8121, 0.6768], ["O", 0.2983, 0.0986, 0.7109], ["O", 0.1105, 0.4965, 0.7384], ["O", 0.2722, 0.2724, 0.9083], ["La", 0.8974, 0.4152, 0.7112], ["O", 0.2848, 0.3912, 0.7384], ["La", 0.7833, 0.0196, 0.8704], ["O", 0.3258, 0.1553, 0.9592], ["O", 0.1774, 0.2121, 0.8512], ["O", 0.0343, 0.3264, 0.7996], ["Sc", 0.1608, 0.1663, 0.9419], ["La", 0.5025, 0.8496, 0.6581], ["O", 0.9051, 0.267, 0.8626], ["La", 0.1527, 0.5986, 0.6517], ["O", 0.1943, 0.5741, 0.8548], ["Sc", 0.3562, 0.9491, 0.7068], ["O", 0.3628, 0.5856, 0.9054], ["O", 0.9837, 0.1417, 0.9134], ["O", 0.3608, 0.5843, 0.6728], ["O", 0.8, 0.8282, 0.7509], ["La", 0.8739, 0.8084, 0.9286], ["Sc", 0.0959, 0.6512, 0.7542], ["La", 0.7398, 0.9904, 0.7202], ["La", 0.8195, 0.7284, 0.855], ["O", 0.5267, 0.0088, 0.6227], ["O", 0.8356, 0.1873, 0.6227], ["O", 0.6473, 0.7901, 0.6897], ["O", 0.1649, 0.3631, 0.6234], ["O", 0.7328, 0.6388, 0.8063], ["O", 0.6047, 0.8766, 0.8418], ["Sc", 0.0687, 0.2673, 0.7345], ["La", 0.209, 0.9919, 0.6523], ["O", 0.6229, 0.5244, 0.6586], ["O", 0.6994, 0.7888, 0.8976], ["La", 0.8319, 0.1488, 0.943], ["O", 0.6564, 0.3507, 0.9612], ["O", 0.9492, 0.6585, 0.7282], ["O", 0.7431, 0.0651, 0.6723], ["La", 0.4454, 0.6666, 0.8571], ["Sc", 0.8433, 0.4778, 0.9403], ["La", 0.7379, 0.2421, 0.7847], ["La", 0.5207, 0.4701, 0.911], ["O", 0.6379, 0.3123, 0.6201], ["O", 0.9907, 0.1152, 0.7064], ["O", 0.0134, 0.8873, 0.6796], ["O", 0.5748, 0.5389, 0.8629], ["La", 0.2815, 0.5018, 0.7819], ["O", 0.8806, 0.942, 0.83], ["O", 0.4698, 0.7003, 0.7599], ["La", 0.5437, 0.4197, 0.8194], ["O", 0.1322, 0.2972, 0.9648], ["O", 0.7736, 0.5594, 0.9095], ["O", 0.2471, 0.8627, 0.7446], ["O", 0.0069, 0.0056, 0.6258], ["O", 0.638, 0.7961, 0.6238], ["La", 0.191, 0.5071, 0.9413], ["O", 0.8271, 0.6661, 0.6201], ["O", 0.3419, 0.6675, 0.6218], ["O", 0.9449, 0.6139, 0.8549], ["La", 0.0395, 0.9289, 0.726], ["O", 0.5935, 0.3284, 0.7746], ["La", 0.767, 0.3742, 0.8749], ["O", 0.5143, 0.2625, 0.8888], ["La", 0.7558, 0.5855, 0.7575], ["O", 0.9572, 0.5015, 0.6226], ["O", 0.3256, 0.9474, 0.9002], ["O", 0.4927, 0.0846, 0.6751], ["La", 0.5316, 0.8027, 0.9319], ["O", 0.7242, 0.3415, 0.8274], ["La", 0.0712, 0.1438, 0.8069], ["La", 0.0144, 0.5151, 0.8193], ["O", 0.9654, 0.428, 0.9658], ["O", 0.3231, 0.3022, 0.7964], ["La", 0.4084, 0.4873, 0.6372], ["O", 0.7464, 0.357, 0.6722], ["O", 0.4653, 0.5974, 0.8138], ["O", 0.7683, 0.2872, 0.9201], ["O", 0.2216, 0.6807, 0.7882], ["La", 0.469, 0.6031, 0.7149], ["La", 0.5061, 0.3007, 0.6833], ["La", 0.8013, 0.7942, 0.6552], ["O", 0.0988, 0.1265, 0.7584], ["La", 0.3694, 0.2475, 0.7519], ["O", 0.1722, 0.8218, 0.6224], ["La", 0.5104, 0.1316, 0.9287], ["La", 0.9943, 0.1912, 0.6566], ["O", 0.5584, 0.4499, 0.7249], ["Sc", 0.6745, 0.17, 0.6475], ["O", 0.4888, 0.5404, 0.9578], ["O", 0.3336, 0.2535, 0.6509], ["O", 0.7195, 0.8647, 0.9607], ["O", 0.034, 0.3923, 0.6807]]}, "definitions": "The barrier for holes is the channel's valence edge less the insulator's, and that for electrons is the insulator's conduction edge less the channel's. By our own rule, the glass's valence edge passes over one filled level for every 20 anions, which in oxides usually puts it 0.2 to 0.7 eV under the highest, and with nitrogen can put it further. Its conduction edge passes over up to as many empty levels that are spread over fewer than ten atoms.", "run_times": ["r²SCAN and HSE06 on the channel's crystal (4 atoms): 11 s on 16 vCPUs (Intel Xeon).", "melt, quench and vibrations of the glass with PET-MAD, 6 runs (100 atoms): 1,864 to 2,225 s each on 4 vCPUs (AMD EPYC).", "r²SCAN relaxation of the glass in the DFT code, 6 runs (100 atoms): 293 to 573 s each on 16 vCPUs (AMD EPYC, Intel Xeon).", "levels of the glass in the DFT code, once with HSE06 and twice with dielectric-dependent PBE0, 6 runs (100 atoms): 297 to 589 s each on 16 vCPUs (AMD EPYC, Intel Xeon).", "melt and quench of the insulator on the channel with PET-MAD, 10 runs (277 atoms): 613 to 1,543 s each on 16 vCPUs (AMD EPYC, Intel Xeon).", "r²SCAN relaxation of the stack in the DFT code, 10 runs (367 atoms): 450 to 1,700 s each on 16 vCPUs (AMD EPYC, Intel Xeon)."]}